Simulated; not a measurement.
{"formula": "CdCr2PaO8", "space_group": "I-4m2", "property": "electric field gradients and quadrupole couplings", "method": {"name": "r²SCAN+U (U = 1 eV on Cr)", "program": "dft", "known_error": "In our tests on 74 crystals, none a known magnet or with a U, 83 quadrupole couplings lay typically 10% from the measured ones, but small ones can be far off, and in four salts with nearly degenerate d orbitals Fe's Mössbauer splittings were mostly 1.6 to 3 times too large."}, "notes": ["The gradients are for atoms at rest. Vzz is the tensor's principal value of largest size. A coupling is the size of eQVzz/h, for the isotope's tabulated quadrupole moment Q (Stone, IAEA, INDC(NDS)-0833, 2021). A site's number counts its element's sites in the structure's order.", "Spin–orbit coupling is left out, which can move the gradients at and beside Pa. In our tests it moved some heavy elements' by next to nothing, and Bi's in Bi₂Se₃ by over half.", "The gradients are those of the magnetic state, whose order, uneven filling of the orbitals or slight distortion can give a site a gradient or an asymmetry that the structure's symmetry forbids. Where it makes a site's atoms differ, the largest is given. An NQR line leaves out the hyperfine field of that order, which would split it.", "The remaining notes are on the crystal's structure and ground state.", "Few compounds of Pa have been made, so a missing competing phase is likelier than usual.", "r²SCAN+U can choose the wrong magnetic order, or give one to a crystal that really has none."], "caution": "The crystal's structure or ground state is in some doubt; see the notes after the results.", "structure": {"cell": {"a": 7.023, "c": 6.405}, "sites": [["Cd", "2a", 0, 0, 0], ["Cr", "2b", 0, 0, 0.5], ["Cr", "2c", 0, 0.5, 0.25], ["Pa", "2d", 0, 0.5, 0.75], ["O", "8i", 0.1979, 0, 0.3317], ["O", "8i", 0.318, 0, 0.9242]], "relaxed_in": "r²SCAN+U (U = 1 eV on Cr)", "starting_structure": "a calculated one from the Alexandria database"}, "values": {"sites": {"Cd": {"Vzz_1e21_V_per_m2": 5.21, "asymmetry": 0.0}, "Cr1": {"Vzz_1e21_V_per_m2": -2.25, "asymmetry": 0.0, "isotope": "53Cr", "quadrupole_coupling_size_MHz": 8.17, "highest_NQR_line_MHz": 4.09}, "Cr2": {"Vzz_1e21_V_per_m2": -15.4, "asymmetry": 0.0, "isotope": "53Cr", "quadrupole_coupling_size_MHz": 55.8, "highest_NQR_line_MHz": 27.9}, "Pa": {"Vzz_1e21_V_per_m2": null}, "O1": {"Vzz_1e21_V_per_m2": 4.73, "asymmetry": 0.29, "Vzz_axis": "towards a neighbouring Cr", "isotope": "17O", "quadrupole_coupling_size_MHz": 2.93, "highest_NQR_line_MHz": 0.865}, "O2": {"Vzz_1e21_V_per_m2": 4.12, "asymmetry": 0.29, "Vzz_axis": "towards a neighbouring Cr", "isotope": "17O", "quadrupole_coupling_size_MHz": 2.55, "highest_NQR_line_MHz": 0.752}}}, "ground_state": {"method": "r²SCAN+U", "program": "dft", "energy_above_hull_meV_per_atom": 126, "magnetic_order": "ferromagnetic"}, "notes_on_the_results": {"notes": ["In 10²¹ V/m², Vzz comes out as +30.6 (asymmetry 0.00) at Pa. That isn't given as a value, since the f shell may be partly filled, and this calculation can't be relied on for which of its orbitals are filled.", "By Löwdin's projections, O1's p orbital along the axis of Vzz holds 1.51 electrons, and the two across it 1.68 each on average; O2's p orbital along the axis of Vzz holds 1.53 electrons, and the two across it 1.66 each on average. These counts move charge from anions to cations, so they compare only between sites with like neighbours, and to about 0.03 electron. In our tests an imbalance of under 0.2 electron followed the gradient poorly.", "The remaining notes are on the crystal's structure and ground state.", "The gap depends on the magnetic order: on the k-points of the final runs in r²SCAN+U, an order with opposed spins at +3.8 meV per Cr has a gap about 0.3 eV wider than the given order's.", "The electrons with a U may settle in several states, and this is the lowest that a search found in this cell.", "In our tests on oxides of tetravalent or pentavalent Cr, so narrow a gap in r²SCAN with a U was typically a quarter of HSE06's. So it may be several times too narrow, though the only one that we could set against measurement was too wide."]}, "run_times": {"this_property": ["r²SCAN+U single point with electric field gradients (12 atoms, 256 k-points, spin-polarised): 76 s on 4 vCPUs (Intel Xeon).", "r²SCAN+U single point (12 atoms, 256 k-points, spin-polarised): 1.8 min on 4 vCPUs (Intel Xeon).", "Together these used 12 vCPU-minutes."]}}